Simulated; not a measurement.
{"formula": "Ge(TeO3)2", "space_group": "P2_1/c", "property": "point defect", "of": {"defect": "Al on Ge's site"}, "method": {"name": "HSE06 supercell at one k-point, with the atoms held where r²SCAN left them after a search in PBEsol, and corrected for its size", "program": "VASP 6.6.1, with our DFT code for the band gap and the permittivities, and pydefect 0.10.1 for the correction", "known_error": "Only two deep acceptors' levels were checked, which were 0.06 and 0.13 eV deeper than measured; it binds localised holes less deeply than our study in r²SCAN, by up to 2 eV in the widest gaps."}, "notes": ["Charges from +3 to −1 were calculated, in a supercell of 72 atoms whose images lie 10.5 Å apart. There, at one mean-value k-point, away from Γ, VASP relaxed 17 defect structures with PBEsol, and then, with r²SCAN, the best at each charge that the defect held. A relaxation stops, often at its first step in the second functional, once it is predicted to gain under 4 meV more in the first or 8 meV in the second, and that gain is counted. One that runs out of steps may have up to 50 meV left. The size correction (after Kumagai and Oba) uses a static permittivity of 7.6 to 9.2 by axis.", "Only the nearest neighbours are listed, so longer bonds may be left out.", "The remaining notes are on the crystal's structure and ground state.", "The gap in r²SCAN is typically 20 to 30% too narrow, by our tests."], "caution": "Some of these results are doubtful; see the notes after them.", "values": {"host_band_gap_eV": 5.38, "stable_charges": null, "transition_levels": [{"charges": "+2/0", "above_valence_band_eV": null, "below_conduction_band_eV": null}, {"charges": "0/-1", "above_valence_band_eV": 0.79, "below_conduction_band_eV": 4.59}]}, "structure": {"cell": {"a": 5.249, "b": 7.129, "c": 8.955, "beta": 124.51}, "sites": [["Ge", "2a", 0, 0, 0], ["Te", "4e", 0.3, 0.1565, 0.7804], ["O", "4e", 0.1867, 0.0877, 0.2383], ["O", "4e", 0.2742, 0.7076, 0.588], ["O", "4e", 0.2882, 0.1477, 0.9887]], "relaxed_in": "r²SCAN", "starting_structure": "a measured one from the Crystallography Open Database"}, "ground_state": {"method": "r²SCAN", "program": "our DFT code", "energy_above_hull_meV_per_atom": 0, "magnetic_order": "none"}, "notes_on_the_results": {"notes": ["VASP then ran HSE06 on five of the defect's structures and on the perfect cell, with the atoms held. Those are the states that were stable in r²SCAN or might become so, and the hybrid hasn't tested any other charge. The valence-band top is the perfect cell's highest level, moved by r²SCAN's step from its k-point to the true top, and the gap of 5.4 eV is HSE06's by our DFT code. These values leave out spin–orbit coupling, which narrows the ground state's gap by 0.09 eV.", "The study in r²SCAN has these doubts. At a charge of +2, but for the move of the valence-band top to HSE06's, holes are bound hardly more deeply than in the perfect crystal, if at all, and may lie on the host. So that charge isn't counted. The closed shell at a charge of +1 came out unstable beside a stable open one, from whose structure it wasn't started. So a lower form or spin of it may have been missed, and its energy and levels aren't settled. By this method a hole also traps itself in the perfect crystal, by 0.50 eV, so no more than the rest of its depth binds it to the defect. Whether a charge more positive than +1 is stable isn't known, since that turns on an energy that this method can't give. The hybrid ran only on its structures, so a level beside a charge of +2 and +1 isn't settled here either.", "As the Fermi level rises through the gap, the defect's charge seems to go from +2 to 0, then −1. (+2/0) isn't settled, and came out 0.67 eV above the valence-band top and 4.71 eV below the conduction-band bottom. It takes more than one electron at once (negative U), and there the charge +1 lies 0.26 eV higher. (0/−1) lies 0.79 eV above the valence-band top and 4.59 eV below the conduction-band bottom.", "Counting from the valence-band top, the study from r²SCAN's energies, in the same gap, has (+2/0) unsettled at 0.30 eV; (0/−1) at 1.31 eV. That study's energy at a charge of 0 isn't plain r²SCAN's, whose self-interaction tends to spread a carrier. The trapped hole's energy is taken from its orbital, as calculated in the same structure without that carrier. Not all of that study's levels are settled.", "At a charge of −1, it has 6 O at 1.89 Å, where Ge had 6 O at 1.89 Å. At a charge of 0, with one unpaired electron and 89% of the atoms' spin on two O, it has 6 O at 1.85 to 1.93 Å, where Ge had 6 O at 1.89 Å. At a charge of +2, with one unpaired electron and 92% of the atoms' spin on two O, it has 6 O at 1.80 to 2.02 Å, where Ge had 6 O at 1.89 Å, and 2 Te atoms have moved 0.7 to 0.9 Å away from the defect's site, and two O have formed a bond of 1.39 Å.", "At a charge of +2, HSE06 leaves a force of 1.9 eV/Å, net of any in the perfect cell, on an atom, so that state might gain up to some tenths of an eV by relaxing. With self-interaction taken out, the study in r²SCAN traps a hole 1.31 eV from the valence-band top, at a charge of 0. Methods can differ by half an eV or more on such a carrier, even on one structure.", "HSE06 often makes so wide a gap too narrow, by a few tenths of an eV or, in the widest, by over 2 eV, so levels may lie further from one edge or both than is given, and one just inside the true gap may be missed."]}, "run_times": {"this_property": ["Our DFT code, r²SCAN single point (18 atoms, 36 k-points): 9 s on 4 vCPUs (AMD EPYC).", "Our DFT code, HSE06 single point with band energies (18 atoms, 24 k-points, bands at 4 k-points): 73 s on 16 vCPUs (AMD EPYC).", "Our DFT code, r²SCAN single point with band energies (18 atoms, 64 k-points, bands at 4 k-points): 19 s on 4 vCPUs (AMD EPYC).", "Our DFT code, r²SCAN DFPT Γ-point phonons, permittivity and Born charges with their ground state (18 atoms, 36 k-points, further k-points of its own for the field's response): 38 s on 16 vCPUs (AMD EPYC).", "pydefect, finite-size charge corrections, 29 runs: 2 to 3 s each on 4 vCPUs, summing to 67 s.", "Its runs, timed or not, include those on the perfect crystal, and the semilocal search for the defect's structures."]}}